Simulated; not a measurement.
{"formula": "BaGa2Sb2O7", "space_group": "R32", "property": "electric field gradients and quadrupole couplings", "method": {"name": "r²SCAN", "program": "dft", "known_error": "In our tests on 74 crystals, 83 quadrupole couplings of various elements lay typically 10% from the measured ones, and within 25% four times in five, though small ones can be far off."}, "notes": ["The gradients are for atoms at rest. Vzz is the tensor's principal value of largest size. A coupling is the size of eQVzz/h, for the isotope's tabulated quadrupole moment Q (Stone, IAEA, INDC(NDS)-0833, 2021). A site's number counts its element's sites in the structure's order.", "Spin–orbit coupling is left out, which can move the gradients at and beside Sb. In our tests it moved some heavy elements' by next to nothing, and Bi's in Bi₂Se₃ by over half.", "The remaining notes are on the crystal's structure and ground state.", "The gap in r²SCAN is typically 20 to 30% too narrow, by our tests."], "caution": "Some of these results are doubtful; see the notes after them.", "structure": {"cell": {"a": 5.519, "c": 24.686}, "sites": [["Ba", "3a", 0, 0, 0], ["Ga", "6c", 0, 0, 0.4275], ["Sb", "6c", 0, 0, 0.2226], ["O", "3b", 0, 0, 0.5], ["O", "18f", 0.0091, 0.6052, 0.9324]], "relaxed_in": "r²SCAN", "starting_structure": "a calculated one, made by putting other elements into a structure from the Materials Project or the Crystallography Open Database and relaxing it with the learned potential PET-OMat"}, "values": {"sites": {"Ba": {"Vzz_1e21_V_per_m2": -4.02, "asymmetry": 0.0, "isotope": "137Ba", "quadrupole_coupling_size_MHz": 23.0, "highest_NQR_line_MHz": 11.5}, "Ga": {"Vzz_1e21_V_per_m2": -1.21, "asymmetry": 0.0, "isotope": "69Ga", "quadrupole_coupling_size_MHz": 5.0, "highest_NQR_line_MHz": 2.5}, "Sb": {"Vzz_1e21_V_per_m2": -34.1, "asymmetry": 0.0, "Vzz_axis": "along c", "isotope": "121Sb", "quadrupole_coupling_size_MHz": 448, "highest_NQR_line_MHz": 134}, "O1": {"Vzz_1e21_V_per_m2": 10.4, "asymmetry": 0.0, "isotope": "17O", "quadrupole_coupling_size_MHz": 6.41, "highest_NQR_line_MHz": 1.92}, "O2": {"Vzz_1e21_V_per_m2": 7.1, "asymmetry": 0.9, "isotope": "17O", "quadrupole_coupling_size_MHz": 4.4, "highest_NQR_line_MHz": 1.18}}}, "ground_state": {"method": "r²SCAN", "program": "dft", "energy_above_hull_meV_per_atom": 9, "magnetic_order": "none"}, "notes_on_the_results": {"notes": ["By Löwdin's projections, Sb's p orbital along the axis of Vzz holds 0.89 electrons, and the two across it 0.52 each on average. These counts move charge from anions to cations, so they compare only between sites with like neighbours, and to about 0.03 electron. In our tests such counts followed large changes of a gradient, but not always those of about 10%.", "Where the asymmetry is near 1, Vzz's sign and axis say little."]}, "run_times": {"this_property": ["r²SCAN single point with electric field gradients (12 atoms, 196 k-points): 14 s on 4 vCPUs (AMD EPYC).", "r²SCAN single point (12 atoms, 196 k-points): 18 s on 4 vCPUs (AMD EPYC).", "Together these used 2.1 vCPU-minutes."]}}